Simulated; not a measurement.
{"formula": "Ca2InRhO6", "space_group": "P2_1/c", "property": "lattice thermal conductivity", "of": {"temperature_K": 300}, "method": {"name": "the phonons' Boltzmann equation with three-phonon, four-phonon and isotope scattering but none by spins, and wave-like tunnelling between branches, on forces from r²SCAN", "program": "The DFT code, phono3py 4.13 and FourPhonon 1.3, with our own scripts for the force constants", "known_error": "Our test against measurement left out runs that failed such a check."}, "notes": ["The crystal is taken as perfectly ordered, and any mixing of its elements on one kind of site, as in a solid solution, would usually lower the conductivity, and greatly if their masses differ widely.", "An element's sites are numbered in the order in which the structure lists them.", "Wavevectors q are in the reciprocal axes of the conventional cell.", "The remaining notes are on the crystal's structure and ground state.", "r²SCAN can choose the wrong magnetic order, or give one to a crystal that really has none."], "caution": "Some of these results are doubtful; see the notes after them.", "values": {"conductivity_W_per_m_K": null}, "structure": {"cell": {"a": 5.442, "b": 5.697, "c": 9.481, "beta": 124.3}, "sites": [["Ca", "4e", 0.2639, 0.0602, 0.7498], ["In", "2a", 0, 0, 0], ["Rh", "2d", 0.5, 0, 0.5], ["O", "4e", 0.1531, 0.045, 0.2602], ["O", "4e", 0.2625, 0.6842, 0.0491], ["O", "4e", 0.3771, 0.2102, 0.0616]], "relaxed_in": "r²SCAN", "starting_structure": "a calculated one from the Alexandria database"}, "ground_state": {"method": "r²SCAN", "program": "dft", "energy_above_hull_meV_per_atom": 45, "magnetic_order": "antiferromagnetic"}, "notes_on_the_results": {"notes": ["Those differ slightly, which adds to the error of any difference between the runs, and can by itself fail a check.", "The conductivity isn't settled, since the fitted force constants miss the cubic forces by 31.1%, where the limit is 25%. That is a failure of the fit, which in a magnet or a metal can come of the electrons changing their state as the atoms move.", "The solution itself came to 4.83 W/(m K), as a mean over directions. That and the figures below may be far off, and count as no values. The force constants were fitted to the forces in 36 randomly displaced supercells, without the long-range forces of Born charges, for which the crystal's gap in r²SCAN is too narrow.", "By direction, the solution came to 4.52 W/(m K) along a, 4.80 along b and 4.85 along c, and its principal values are 4.50, 4.80 and 5.20. The lowest lies 11° from a.", "The forces are those of the antiferromagnetic state that was calculated, at 0 K. Its spins then have less symmetry than the crystal, so the fit averages the force constants over their domains, and misses the harmonic forces by 4.8%. Heat that the spins carry is left out, and so is their scattering of phonons. That scattering would lower the lattice's part, above all where the spins are disordered. In our test at 300 K, MnF₂, MnO and MnTe, and NiO and Fe₂O₃ with a U, came out at 0.7 to 1.4 times their measured conductivities, but Cr₂O₃ at 3.4 times.", "The heat capacity is 2.74 MJ/(m³ K). In displacements as large as classical thermal motion's, the cubic forces are 17% of the harmonic ones. The strongest bonds set that figure, which says little of a loosely held atom. Over all the modes, most of which carry little heat, the phonons' widths are on average 2.2% of their frequencies. Four-phonon collisions make 6% of the scattering of those that carry the heat.", "Half of the heat is carried by phonons below 67 cm⁻¹, and nine tenths below 192, in a spectrum that reaches 696. Half is carried by free paths of over 33 nm, in modes that hold 0.54% of the heat capacity. Half is carried by phonons that are faster than 3.3 km/s, and half by those that live longer than 8.9 ps. These medians follow whichever modes still carry the heat, so more scattering can raise them.", "By frequency, in steps of 50 cm⁻¹ from zero, the shares of the heat are 24, 49, 12, 6, 3 and 2%, with 5% above 300. By branch, counted from the lowest at each wavevector, the first 6 carry 23, 21, 28, 3, 3 and 2%, and the other 54 together 21%.", "These are the 8 modes with the largest shares of the heat on this mesh of 315 wavevectors, each with its number of equivalent wavevectors, its frequency, speed and lifetime, and their joint share: branch 3 at q = (1/9, 0, 0), ×2, 51 cm⁻¹, 6.1 km/s, 28 ps, 4.5%; branch 3 at q = (0, 1/7, 0), ×2, 58 cm⁻¹, 6.7 km/s, 16 ps, 3.6%; branch 3 at q = (1/9, 0, −1/5), ×2, 53 cm⁻¹, 6.5 km/s, 20 ps, 3.5%; branch 3 at q = (0, 1/7, 1/5), ×4, 80 cm⁻¹, 6.2 km/s, 11 ps, 3.4%; branch 3 at q = (0, 0, 1/5), ×2, 58 cm⁻¹, 6.6 km/s, 17 ps, 3.2%; branch 3 at q = (1/9, 1/7, −1/5), ×4, 77 cm⁻¹, 6.3 km/s, 9.5 ps, 2.9%; branch 3 at q = (1/9, 1/7, 0), ×4, 79 cm⁻¹, 6.4 km/s, 7.6 ps, 2.4%; branch 1 at q = (1/9, 0, −1/5), ×2, 24 cm⁻¹, 3.5 km/s, 40 ps, 2.0%. The modes nearest Γ also stand for the longer waves that the mesh misses, so their shares, and those of the lowest frequencies, depend on the mesh.", "It would be 6% higher without four-phonon scattering, the same with one isotope of each element, and the same by relaxation times, which treat every collision as resisting the flow. Tunnelling between modes gives 10% of it, or 0.48 W/(m K), which is left out of the shares of the heat above. Our own correction for the longest sound waves, which phono3py's mesh samples poorly, gives 16% of the conductivity. In grains of 100 nm, whose walls scatter every phonon, it is 3.48 W/(m K), or 72% as much. That includes 0.49 W/(m K) of tunnelling, which was calculated again with the walls' scattering added to the modes' widths. Of the heat in those grains, tunnelling aside, half is carried below 80 cm⁻¹ and nine tenths below 236, and the lowest three branches carry 60%. With tunnelling, the conductivity within such a grain is 3.23 W/(m K) along a, 3.56 along b and 3.43 along c. Tunnelling isn't calculated again for the mean values without four-phonon scattering and with one isotope of each element, but is held at 0.48 W/(m K).", "By the fitted force constants, the lowest optical mode at Γ is 101 cm⁻¹, with 31% of its kinetic energy on In, 25% on O (13% on O2 and 11% on O3), 24% on Rh and 20% on Ca; and the lowest mode of the waves that double the cell, at q = (0, 0, 1/2), is 68 cm⁻¹, moving the atoms mostly along a, with 34% of its kinetic energy on In, 24% on O, 22% on Rh and 20% on Ca. A mode can be low because its atoms are heavy, so these shares needn't show which atom is held most loosely.", "A separate calculation of its harmonic spectrum, by frozen waves, found no imaginary mode at its own wavevectors.", "The remaining notes are on the crystal's structure and ground state.", "Without a U, the gap in r²SCAN of a compound with moments on an open d shell can be several times too narrow.", "The ground state leaves out spin–orbit coupling, which is strong on Rh, and can change or remove the moments, and with them the order and any gap."]}, "run_times": {"this_property": ["Drawing of randomly displaced supercells: 3 s on 4 vCPUs (AMD EPYC).", "r²SCAN single point, 38 runs (spin-polarised): from 4.0 min (120 atoms, 24 k-points) to 42 min (200 atoms, 12 k-points) on 16 vCPUs, summing to 11 h.", "r²SCAN single point, 2 runs (200 atoms, spin-polarised): 1.9 h (12 k-points) and 2.9 h (16 k-points) on 32 vCPUs (Intel Xeon).", "phono3py and FourPhonon, phonon Boltzmann transport with three-phonon scattering and randomly sampled four-phonon processes, after a fit of force constants to given forces (20 atoms, 315 three-phonon q-points): 5.8 min on 16 vCPUs (AMD EPYC).", "Together these used 326 vCPU-hours."]}}